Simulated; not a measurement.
{"formula": "LiMg3Rh2", "space_group": "P-3m1", "property": "Bader charges", "method": {"name": "r²SCAN, with Bader's analysis of the density", "program": "our DFT code", "known_error": "In our tests on over 100 crystals, our DFT code's and VASP's mean charges of an element differed by 0.01 e in the median, and by about 0.3 e at most, in perchlorates, where our DFT code's match a calculation with all the electrons."}, "notes": ["Sites are numbered by element in the order of the structure's list, and are given only where an element's atoms differ by 0.05 e or more.", "A Bader charge is not an oxidation state: in a salt it's usually smaller, and in an alloy it also counts how the atoms share the space.", "Our own script averages the atoms' charges, and gives any maximum of the density on a bond between two like atoms of a non-metal or metalloid to those atoms.", "Electrons between the atoms, as in an electride, count as an atom's unless the density has a maximum there."], "structure": {"cell": {"a": 4.443, "c": 10.859}, "sites": [["Li", "2d", "1/3", "2/3", 0.1689], ["Mg", "2c", 0, 0, 0.2577], ["Mg", "2d", "1/3", "2/3", 0.4224], ["Mg", "2d", "1/3", "2/3", 0.9146], ["Rh", "1a", 0, 0, 0], ["Rh", "1b", 0, 0, 0.5], ["Rh", "2d", "1/3", "2/3", 0.6685]], "relaxed_in": "r²SCAN", "starting_structure": "a calculated one from the Alexandria database"}, "values": {"mean_charges_e": {"Li": 0.83, "Mg": 1.49, "Rh": -2.65}, "charges_of_unlike_sites_e": {"Mg1": 1.48, "Mg2": 1.55, "Mg3": 1.43, "Rh1": -3.51, "Rh2": -1.75, "Rh3": -2.67}, "mean_basin_volumes_Å3": {"Li": 3.5, "Mg": 6.3, "Rh": 35.2}}, "ground_state": {"method": "r²SCAN", "program": "our DFT code", "energy_above_hull_meV_per_atom": 22, "magnetic_order": "none"}, "run_times": {"this_property": ["Our DFT code, r²SCAN single point with Bader charges (12 atoms, 605 k-points): 39 s on 4 vCPUs (Intel Xeon)."]}}